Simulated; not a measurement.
{"formula": "Cu3VS4", "space_group": "P-43m", "property": "the electronic and static permittivities, Born charges and optical vibrations at Γ", "method": {"name": "the dielectric response, starting from the crystal as relaxed in revPBE", "program": "our DFT code", "run_in": "revPBE", "as_run": ["Our DFT code calculated the response to a field and the vibrations at Γ by perturbation theory in revPBE, for the relaxed crystal."], "by_quantity": ["birefringence: revPBE, of the electrons alone, at long wavelengths; in size", "refractive index: revPBE, of the electrons alone, at long wavelengths"], "in_general": "Perturbation theory gives the electronic permittivity and, except in most magnets, the Born charges. Where it can't take the ground state's functional, another stands in. Harmonic vibrations give the ions' part. Against measurements, r²SCAN's electronic permittivity was typically 5% off (HSE06's 2%), at worst 31% high or 66% low, and the top frequency 3%. Across 120 crystals, r²SCAN's static permittivity was typically 4% off below 20, and 21% above. Our DFT code gives the electrons' response and force constants. A repeat uses VASP. Our own scripts take slopes where runs give only forces or Berry phases, impose symmetry and sum rules, find the modes, and apply Gonze and Lee's formulas.", "caveats": ["In our tests r²SCAN's ε∞ was 7% above measurement in GaAs, but 29% in Cu₂O, whose band edge has d states."]}, "notes": ["Our DFT code calculated the response to a field and the vibrations at Γ by perturbation theory in revPBE, for the relaxed crystal."], "caution": "Some of these results are doubtful; see the notes after them.", "values": {"electronic_permittivity": 6.88, "static_permittivity": 7.2, "refractive_index": 2.624, "birefringence": 0, "lowest_optical_vibration_at_Γ_in_cm⁻¹": 90, "highest_vibration_at_Γ_without_the_longitudinal_shift_in_cm⁻¹": 431, "highest_vibration_at_Γ_with_the_longitudinal_shift_in_cm⁻¹": 438}, "structure": {"cell": {"a": 5.503}, "sites": [["Cu", "3c", 0, 0.5, 0.5], ["V", "1b", 0.5, 0.5, 0.5], ["S", "4e", 0.2668, 0.2668, 0.2668]], "relaxed_in": "revPBE", "starting_structure": "a measured one from the Crystallography Open Database"}, "notes_on_the_results": {"notes": ["Electronic permittivity ε∞, with the ions held: 6.88. Well below the gap and above the vibrations, the mean gives a refractive index of 2.624. In revPBE, whose gaps are usually too narrow, the least direct gap is only 1.28 eV, so the index and the figures that follow from it may be too large. In our tests r²SCAN's ε∞ was 7% above measurement in GaAs, but 29% in Cu₂O, whose band edge has d states.", "Born charges in e, as means over directions: Cu +0.21 (principal values −0.01, +0.32 and +0.32), V +1.46, S −0.52 (principal values −1.71, +0.07 and +0.07).", "Static permittivity, with the ions free and the cell held: 7.23. Of the 0.35 that the ions add to the mean, 0.24 comes from the vibration at 431 cm⁻¹ (kinetic energy 50% V and 48% S), 0.08 from that at 194 cm⁻¹ (43% Cu, 31% S and 26% V) and 0.03 from that at 270 cm⁻¹ (85% S and 11% Cu). The polar vibrations' mean frequency, weighted by what each adds and taken over inverse squares, is 301 cm⁻¹.", "Optical vibrations at Γ, without the longitudinal shift, in cm⁻¹: 90 (×3), 144* (×3), 194* (×3), 239 (×3), 270* (×3), 287 (×2), 381, 431* (×3). Those marked * are infrared-active. The lowest one's kinetic energy is 87% Cu and 13% S, and the highest one's 50% V and 48% S. With the field that a long polar wave brings, the highest frequency in any direction is 438 cm⁻¹."], "on_the_method": {"caveats": ["In revPBE, whose gaps are usually too narrow, the least direct gap is only 1.28 eV, so the index and the figures that follow from it may be too large."]}}, "run_times": {"this_calculation": ["Our DFT code, revPBE DFPT Γ-point phonons, permittivity and Born charges with their ground state (8 atoms, 128 k-points, 128-point k-mesh for the field's response in a reduced basis, 432-point k-mesh for the sum of the electric susceptibility): 3.4 min on 4 vCPUs (Intel Xeon)."]}}